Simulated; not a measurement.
{"material": "amorphous C₇₃H₂₇ at 2.521 g/cm³", "nominal_atomic_percent": {"C": 73.0, "H": 27.0}, "how_its_cells_were_made": "Learned potentials (NEPs) cooled 6 melts of about 126 atoms (starting temperature 4000 K) at 35 to 560 K/ps, at the stated density. Of several coolings of each, the amorphous one of lowest energy was annealed by the learned potential PET-MAD. The amorphous ones were 5 from NEP89. VASP, in r²SCAN+rVV10 without spin, then relaxed each glass's atoms at 0 K. Springs hindered gas molecules from forming while it was hot. The density is an input. So fast a quench leaves far more dangling bonds than a real film has, and the composition may really crystallise or unmix.", "remarks": ["Some of these results are doubtful; see the notes after them."], "cell": "Number 3 of 5. One cell's values scatter about the glass's.", "atoms_in_the_cell": {"C": 92, "H": 34}, "structure": {"method": "A learned potential's quench, last relaxed in r²SCAN+rVV10 by our DFT code.", "cubic_cell_side_angstrom": 9.087, "positions_angstrom": {"C": [[5.74, 6.37, 1.28], [0.53, 4.63, 8.75], [6.41, 7.14, 3.6], [2.35, 1.99, 6.43], [4.92, 2.71, 5.19], [4.09, 5.86, 7.19], [3.24, 0.75, 0.92], [5.08, 7.65, 1.05], [4.16, 8.16, 7.93], [2.47, 2.48, 5.01], [5.52, 5.27, 0.31], [7.85, 6.96, 3.36], [0.9, 4.06, 0.82], [1.01, 2.59, 6.89], [2.56, 1.66, 0.17], [1.68, 1.69, 3.95], [6.95, 5.9, 0.52], [7.23, 0.49, 5.11], [7.65, 4.83, 7.29], [5.37, 5.57, 7.86], [3.45, 2.74, 8.65], [8.16, 2.59, 8.43], [9.07, 3.13, 2.83], [7.23, 1.62, 2.98], [8.28, 4.13, 8.38], [6.8, 0.57, 3.79], [1.97, 8.59, 5.64], [3.48, 6.63, 4.14], [4.99, 2.83, 8.97], [0.61, 8.72, 5.08], [8.56, 7.3, 8.32], [6.27, 4.49, 2.8], [1.48, 6.68, 2.85], [6.46, 0.5, 1.02], [5.81, 6.96, 5.01], [5.78, 8.72, 1.78], [4.56, 8.78, 3.94], [7.17, 4.07, 3.89], [7.9, 4.89, 4.74], [8.55, 5.96, 4.01], [6.14, 6.89, 7.68], [7.99, 2.46, 0.83], [3.52, 7.48, 1.53], [1.36, 5.44, 7.78], [2.23, 3.99, 1.34], [2.1, 6.67, 8.16], [3.83, 2.83, 4.44], [3.93, 0.12, 7.14], [5.79, 5.98, 2.73], [0.71, 7.51, 2.07], [1.29, 3.08, 3.4], [8.66, 0.72, 5.36], [8.32, 8.77, 8.64], [7.02, 2.19, 7.5], [8.46, 7.67, 2.37], [5.12, 0.88, 6.82], [3.31, 4.1, 0.36], [0.43, 3.53, 5.96], [1.28, 8.52, 1.24], [0.45, 2.15, 8.03], [3.43, 2.73, 7.15], [7.4, 6.38, 8.24], [4.94, 3.78, 2.34], [4.43, 7.54, 4.76], [6.4, 0.04, 6.24], [3.84, 3.32, 3.06], [6.44, 7.57, 6.27], [7.89, 2.75, 3.65], [1.43, 3.66, 4.84], [6.45, 0.8, 7.53], [7.23, 1.57, 1.58], [5.89, 8.61, 3.22], [5.77, 3.06, 7.62], [5.49, 7.95, 8.62], [2.67, 8.67, 1.32], [4.82, 2.36, 6.62], [3.8, 5.29, 6.04], [6.16, 4.48, 7.18], [1.75, 5.05, 4.59], [0.86, 5.86, 3.8], [0.51, 0.79, 4.19], [8.44, 4.41, 6.02], [6.62, 9.08, 8.74], [2.94, 5.67, 4.94], [3.35, 6.93, 7.8], [0.5, 0.24, 0.39], [8.96, 3.25, 1.5], [2.98, 6.64, 2.73], [1.2, 1.35, 8.95], [2.52, 0.47, 6.66], [2.47, 3.48, 2.55], [4.79, 4.04, 0.83]], "H": [[0.01, 7.3, 7.39], [3.15, 5.6, 2.42], [1.6, 7.46, 8.67], [0.2, 7.81, 4.72], [3.17, 6.81, 0.75], [4.28, 0.9, 1.1], [4.79, 5.9, 3.1], [5.75, 5.9, 5.18], [1.92, 0.24, 7.53], [7.37, 2.38, 6.49], [5.9, 2.84, 4.76], [0.71, 5.72, 6.95], [7.51, 7.39, 6.14], [8.92, 1.31, 6.2], [7.64, 4.33, 0.12], [2.33, 1.18, 3.23], [2.57, 8.61, 4.74], [5.4, 1.97, 0.38], [0.09, 6.87, 0.0], [3.16, 4.93, 8.79], [2.03, 4.75, 7.29], [4.03, 7.77, 5.74], [8.5, 0.19, 7.71], [7.93, 8.44, 1.86], [0.04, 0.61, 3.24], [3.75, 8.92, 3.25], [8.23, 2.47, 4.63], [6.9, 4.28, 1.94], [2.08, 7.59, 6.05], [3.3, 3.75, 6.84], [4.58, 0.58, 4.55], [4.46, 4.52, 5.7], [7.73, 5.56, 1.17], [5.99, 4.51, 6.12]]}}, "density": {"method": "It's an input.", "g_per_cm3": 2.52}, "pressure": {"method": "The static pressure at that density, in r²SCAN+rVV10 by our DFT code.", "known_error": "It was within 1.5 GPa of VASP's in 19 films. It depends on the quench, and isn't a prediction of a deposited film's stress.", "caution": "Some of these results are doubtful; see the notes after them.", "gpa": 15.1, "notes_on_the_results": {"caution": ["At this density the quenched network is strongly compressed, so the values below aren't those of a film that is free of stress."]}}, "thermal_conductivity": {"method": "Calculated by the harmonic theory of Allen and Feldman, in r²SCAN+rVV10 without spin, by our plane-wave PAW DFT code. That relaxed the cell's atoms again at its volume, to 0.003 eV/Å, and found its force constants by perturbation theory, at 500 eV and the k-point (¼, ¼, ¼). They were interpolated to 4×4×4 wavevectors. The long-ranged forces of the Born charges are left out in this cell, where the filled and empty levels at that k-point, which may be a defect's, lie within 0.5 eV, and the levels there are smeared by 0.05 eV. A mode's diffusivity sums its couplings to the others by the heat flux, and we gave that sum's delta function a Gaussian's standard deviation of 2.7 meV, which is four spacings of the lower half of the modes. The modes have Bose–Einstein statistics, and the structure is frozen at every temperature. Anharmonicity, the long free paths of sound waves, any electrons' heat and a film's interfaces are left out.", "known_error": "It failed its check, and can read far too low. For 17 films of silicon nitride, silicon and carbon at room temperature, it gave a median 0.7 of the measured value, and 0.4 to 1.0 for eight in ten. It told them apart no better than one constant does. Hydrogenated silicon came out at a third of the measured value, and a bulk diamond-like carbon at under a tenth. Three carbon films read 0.8 to 1.5 at room temperature, and 0.4 to 0.9 at 100 K.", "cautions": ["Some of these results are doubtful; see the notes after them."], "at_300_k_w_per_m_k": 1.7, "along_x_y_and_z_at_300_k_w_per_m_k": [1.88, 1.46, 1.76], "by_temperature_w_per_m_k": {"100 K": 0.418, "150 K": 0.771, "200 K": 1.12, "250 K": 1.43, "300 K": 1.7, "400 K": 2.11, "500 K": 2.39, "600 K": 2.58}, "notes_on_the_results": {"cautions": ["In this cell, halving or doubling the Gaussian changes the value at 100 K by 31%."]}}, "notes_on_the_results": {"remarks": ["1 of the 6 melts ended with crystallites or stacked layers, and is left out."]}, "run_times": ["r²SCAN+rVV10 relaxation, perturbation theory and Allen–Feldman sums in our DFT code (126 atoms): 368 s on 16 vCPUs (AMD EPYC)."]}